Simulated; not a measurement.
{"formula": "Cu2C4N2H3SCl", "space_group": "P-1", "property": "effective masses", "method": {"name": "r²SCAN+rVV10 without spin–orbit coupling or phonons, as the bare bands' conductivity masses, averaged over each edge's carriers at 300 K", "program": "The DFT code and BoltzTraP2 26.3.1"}, "notes": ["A carrier's mass is the harmonic mean over directions.", "The distance to the next band is the least at one k-point, among the states within 0.1 eV of the edge.", "Coordinates of k are in the reciprocal axes of the conventional cell.", "The remaining notes are on the crystal's structure and ground state.", "r²SCAN binds monovalent Cu in halides too weakly against divalent Cu and the metal, by 0.3 to 0.5 eV for each Cu atom in our tests against measurement. So it makes the real CuCl, CuBr and CuI unstable, and halides with less Cu too stable.", "r²SCAN+rVV10 puts Cu's and Ag's filled d levels too high, so such a compound's gap is typically 0.6 to 1.1 eV too narrow, and can close."], "caution": "Some of these results are doubtful; see the notes after them.", "values": {"electron_mass_mₑ": 3.6, "electron_masses_by_direction_mₑ": {"at 3° from [1−1−1]": 2.0, "at 35° from the normal to the bc plane": 4.5, "at 20° from [110]": 9.2}, "electron_mass_within_layers_mₑ": 4.5, "electron_density_of_states_mass_mₑ": 3.7, "effective_density_of_conduction_states_at_300_K_per_cm3": 1.8e+20, "conduction_bottom_at": "zone-boundary point k = (0, 0, 0.5)", "distance_to_the_next_conduction_band_eV": 0.11, "hole_mass_mₑ": 5.7, "hole_masses_by_direction_mₑ": {"at 12° from b": 3.3, "at 16° from the normal to the bc plane": 5.8, "at 7° from the normal to the ab plane": 22}, "hole_mass_within_layers_mₑ": 4.2, "hole_density_of_states_mass_mₑ": 8.3, "effective_density_of_valence_states_at_300_K_per_cm3": 6e+20, "valence_top_at": "near k = (0.03, 0.45, 0.35)", "distance_to_the_next_valence_band_eV": 0.01}, "structure": {"cell": {"a": 3.779, "b": 8.018, "c": 10.191, "alpha": 96.66, "beta": 92.84, "gamma": 95.11}, "sites": [["Cu", "2i", 0.0455, 0.429, 0.3782], ["Cu", "2i", 0.3607, 0.8982, 0.6091], ["C", "2i", 0.0073, 0.2432, 0.9082], ["C", "2i", 0.0787, 0.6284, 0.1634], ["C", "2i", 0.1319, 0.2346, 0.6496], ["C", "2i", 0.1678, 0.112, 0.8422], ["N", "2i", 0.0144, 0.6308, 0.292], ["N", "2i", 0.2286, 0.1059, 0.7134], ["H", "2i", 0.0457, 0.7537, -0.0119], ["H", "2i", 0.2027, 0.5195, 0.1206], ["H", "2i", 0.2517, 0.007, 0.8903], ["S", "2i", 0.1914, 0.2217, 0.481], ["Cl", "2i", 0.4637, 0.7237, 0.7907]], "relaxed_in": "r²SCAN+rVV10", "starting_structure": "a measured one from the Crystallography Open Database"}, "ground_state": {"method": "r²SCAN+rVV10", "program": "dft", "energy_above_hull_meV_per_atom": 231, "magnetic_order": "none"}, "notes_on_the_results": {"notes": ["HSE06 puts the valence top at zone-boundary point k = (0, 0.5, 0), so the holes' masses may differ from these.", "The gap of these bands, 1.26 eV, is well under HSE06's with spin–orbit coupling, 2.20, so their edges may be other states than the real ones, or have other shapes."], "on_the_method": {"known_error": "We have no test on bands as narrow as its electrons' and holes', whose masses depend strongly on the functional, and whose real carriers often hop as small polarons."}}, "run_times": {"this_property": ["r²SCAN+rVV10 single point with band energies, 6 runs (26 atoms, 36 k-points): from 5 s (bands at 1 k-point) to 28 s (bands at 300 k-points) on 16 vCPUs (AMD EPYC), summing to 1.7 min.", "BoltzTraP2, band interpolation and Boltzmann transport (26 atoms, 6 bands, 622 irreducible k-points): 10 s on 4 vCPUs (AMD EPYC).", "Together these used 28 vCPU-minutes."]}}